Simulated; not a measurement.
{"formula": "Al17O21N3", "space_group": "P1", "property": "surface energy and band edges", "of": {"face": "(1 0 0)", "terminations": ["AlON (out of AlO2N), with N at 0.16 Å beneath it as cut", "O (out of AlO2N), with Al at 0.46 Å beneath it as cut"]}, "method": {"name": "r²SCAN on a slab", "program": "dft"}, "notes": ["The cut isn't flat, but goes round some atoms.", "The cut breaks 14.3 Al–O (1.83 to 2.00 Å) and 4.3 Al–N (1.81 to 1.92 Å) bonds per nm², for the two new faces together.", "The slab's two sides differ, so its energy and stress are their means, and any pair of numbers is in the order of the terminations.", "The slab is bare and stoichiometric. A learned potential (PET-OMat) chose its cut.", "The remaining notes are on the crystal's structure and ground state.", "The gap in r²SCAN is typically 20 to 30% too narrow, by our tests."], "caution": "Some of these results are doubtful; see the notes after them.", "values": {"mean_surface_energy_J_per_m2": null, "ionisation_energy_eV": null, "electron_affinity_eV": null}, "structure": {"cell": {"a": 5.656, "b": 7.923, "c": 9.643, "alpha": 66.24, "beta": 73, "gamma": 89.6}, "sites": [["Al", "1a", 0, 0, 0], ["Al", "1a", 0.0035, 0.9971, 0.5058], ["Al", "1a", 0.0824, 0.7012, 0.8335], ["Al", "1a", 0.1705, 0.1707, 0.6706], ["Al", "1a", 0.1809, 0.6571, 0.1637], ["Al", "1a", 0.2632, 0.6252, 0.5082], ["Al", "1a", 0.3358, 0.3366, 0.8489], ["Al", "1a", 0.3517, 0.3309, 0.3306], ["Al", "1a", 0.419, 0.0327, 0.1677], ["Al", "1a", 0.5026, 0.9963, 0.5072], ["Al", "1a", 0.5951, 0.9652, 0.8413], ["Al", "1a", 0.6521, 0.6619, 0.6833], ["Al", "1a", 0.6692, 0.6589, 0.1627], ["Al", "1a", 0.744, 0.3687, 0.505], ["Al", "1a", 0.8243, 0.3295, 0.8465], ["Al", "1a", 0.8287, 0.8228, 0.3447], ["Al", "1a", 0.9233, 0.294, 0.1779], ["O", "1a", 0.0096, 0.2475, 0.0021], ["O", "1a", 0.0145, 0.2391, 0.5029], ["O", "1a", 0.1456, 0.904, 0.1723], ["O", "1a", 0.1682, 0.4164, 0.1891], ["O", "1a", 0.1678, 0.4046, 0.6833], ["O", "1a", 0.1694, 0.9242, 0.6612], ["O", "1a", 0.3206, 0.089, 0.843], ["O", "1a", 0.3272, 0.0814, 0.3427], ["O", "1a", 0.338, 0.5754, 0.8327], ["O", "1a", 0.3429, 0.5828, 0.3256], ["O", "1a", 0.4944, 0.7577, 0.0202], ["O", "1a", 0.504, 0.2407, 0.9958], ["O", "1a", 0.6619, 0.4175, 0.6837], ["O", "1a", 0.6679, 0.4205, 0.1813], ["O", "1a", 0.6804, 0.9111, 0.6662], ["O", "1a", 0.6897, 0.9046, 0.1726], ["O", "1a", 0.8415, 0.0676, 0.3468], ["O", "1a", 0.8399, 0.5764, 0.8219], ["O", "1a", 0.8477, 0.5951, 0.326], ["O", "1a", 0.9982, 0.7589, 0.5003], ["O", "1a", 1.0001, 0.7455, 0.0138], ["N", "1a", 0.4823, 0.2355, 0.5063], ["N", "1a", 0.5239, 0.7585, 0.506], ["N", "1a", 0.8615, 0.0944, 0.8359]], "relaxed_in": "r²SCAN", "starting_structure": "a calculated one from the Materials Project", "slab": {"atoms": 123, "thickness_A": 16.1, "surface_cell": {"a": 7.92, "b": 9.64, "gamma": 66.2}}}, "ground_state": {"method": "r²SCAN", "program": "dft", "energy_above_hull_meV_per_atom": 52, "magnetic_order": "none"}, "notes_on_the_results": {"notes": ["As cut, the slab has an electric field inside, from a polar cut or from charge that passes between its sides, and it wasn't relaxed. Another termination of this face needn't have one. Such a field tilts a slab's levels, and makes its energy depend on its thickness. So its figures are unreliable, and none is given as a value."], "on_the_method": {"known_error": "None applies, since it gives no value."}}, "run_times": {"this_property": ["The learned potential PET-OMat, first guess at the structure, which DFT may not use (41 atoms): 11 s on 4 vCPUs (Intel Xeon).", "The learned potential PET-OMat, screening and relaxations of candidate slabs, 7 runs: from 1.8 min (at most 128 atoms, 1 face) to 11 min (at most 128 atoms, 12 faces) on 16 vCPUs, summing to 32 min.", "r²SCAN single point, 23 runs: from 13 s (41 atoms, 36 k-points) to 4.5 min (123 atoms, 42 k-points, cell with vacuum) on 16 vCPUs (AMD EPYC), summing to 36 min.", "r²SCAN relaxation in a fixed cell, 2 runs (6 k-points, cell with vacuum, 6 steps): 35 s (82 atoms) and 49 s (123 atoms) on 16 vCPUs (AMD EPYC).", "r²SCAN single point with band energies, 2 runs: 8 s (41 atoms, 36 k-points, bands at 1 k-point) and 91 s (123 atoms, 9 k-points, bands at 17 k-points, cell with vacuum) on 16 vCPUs (AMD EPYC).", "r²SCAN single point with band energies (41 atoms, 16 k-points, bands at 1 k-point): 17 s on 4 vCPUs (AMD EPYC).", "HSE06 single point with band energies (41 atoms, 16 k-points, bands at 2 k-points): 29 s on 16 vCPUs (AMD EPYC).", "HSE06 single point (82 atoms, 4 k-points, cell with vacuum): 70 s on 16 vCPUs (AMD EPYC).", "Together these used 19 vCPU-hours.", "These runs were for 6 cuts of its faces together."]}}